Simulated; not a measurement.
{"formula": "NaAg4F5", "space_group": "I4/m", "property": "spin–orbit splittings at the band edges", "method": {"name": "r²SCAN with spin–orbit coupling", "program": "dft", "known_error": "In our tests on 11 semiconductors with no atom heavier than tellurium, r²SCAN's split-off energies were typically 5% under the measured ones (in Carrier and Wei, arXiv:cond-mat/0403409), while its gaps are usually too narrow, and its spin splittings have had only one test against measurement (Sakano et al., arXiv:1205.3005)."}, "notes": ["The bands, and so the gap, were made self-consistent with spin–orbit coupling, with no atom moved.", "The crystal has an inversion, which with time reversal keeps every level twofold, so no band's spins are split.", "Coordinates of k are in the reciprocal axes of the conventional cell.", "The remaining notes are on the crystal's structure and ground state.", "r²SCAN puts Cu's and Ag's filled d levels too high, so such a compound's gap is typically 1 to 2 eV too narrow, and can close."], "values": {"r²SCAN_gap_without_the_coupling_eV": 0.69, "r²SCAN_gap_with_the_coupling_eV": 0.64, "valence_top_at": "near k = (0, 0, 0.25)", "conduction_bottom_at": "Γ", "valence_spin_splitting_meV": 0, "valence_spin_splitting_coefficient_α_eV_Å": 0, "conduction_spin_splitting_meV": 0, "conduction_spin_splitting_coefficient_α_eV_Å": 0}, "structure": {"cell": {"a": 7.597, "c": 4.75}, "sites": [["Na", "2a", 0, 0, 0], ["Ag", "8h", 0.1784, 0.4427, 0], ["F", "2b", 0, 0, 0.5], ["F", "8h", 0.1434, 0.7448, 0]], "relaxed_in": "r²SCAN", "starting_structure": "a calculated one from the Alexandria database"}, "ground_state": {"method": "r²SCAN", "program": "dft", "energy_above_hull_meV_per_atom": 7, "magnetic_order": "none"}, "notes_on_the_results": {"notes": ["Without the coupling, neither edge is a threefold level that lies clear of the other bands, so no split-off energy is given."]}, "run_times": {"this_property": ["r²SCAN+SOC single point with band energies (10 atoms, 108 k-points, with a search for the band edges over many further k-points): 10 s on 16 vCPUs (Intel Xeon)."]}}